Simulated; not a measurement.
{"subject": "Diffusion of one Re adatom on Zn(0001)", "series": ["Adatoms on Zn(0001), in which the adatom changes", "Re adatoms on metals' close-packed faces, in which the substrate's metal changes"], "substrate": "The cell has Zn₆₄ and one adatom, in 10.38 × 10.38 Å at 60°, and is 22.8 Å high. It was cut from the hcp crystal (a = 2.594 Å in r²SCAN+rVV10, and r²SCAN+rVV10's c/a of 1.881), with close-packed rows along x, and its lowest 32 atoms are held. The clean slab was relaxed in each semilocal method, also from one random shake, which found nothing lower by over 0.02 eV. No other reconstruction was tried, whatever the real face does.", "method": {"r²SCAN+rVV10": "Plane-wave PAW in the DFT code, with a cutoff of 450 eV (the middle of a smooth one), 3 × 3 k-points centred on Γ, Gaussian smearing of 0.15 eV extrapolated to zero, and a dipole correction. Spin is collinear, with a free moment. Each site and saddle is converged to 0.03 eV/Å on DFT's own forces, and each saddle's DFT curvature along its path is negative or nearly zero, unless a doubt says otherwise. Forces had an SCF tolerance of 1e-6 eV an atom, which is looser than the default. Each energy had the default, and the program's search for lower electronic states.", "PBEsol": "Converged in the same way at its own lattice constant (+0.1%), with a cutoff of 420 eV. Its points began at r²SCAN+rVV10's, and it had no search of its own for other sites or paths.", "RPBE": "Converged in the same way at its own lattice constant (+3.2%), with a cutoff of 420 eV. Its points began at r²SCAN+rVV10's, and it had no search of its own for other sites or paths.", "search": "The learned potential PET-MAD-S v1.6.0 and then PET-OMAD-S v1.0.0, corrected to this case's 20 r²SCAN+rVV10 points, proposed the structures. From 6 unlike places it found 1 site and traced 1 path between sites. Exchange with the surface's atoms isn't covered. Every energy here is DFT's, but which sites a saddle joins, and the stability of each point in other directions, rest on that corrected potential.", "left_out": "The energies have no zero-point or thermal part, and no spin–orbit coupling. The cell is neutral, and the surface has no defects but those named."}, "known_errors": ["Against 87 measured barriers on flat faces, mostly of metals, r²SCAN+rVV10's median error is 26% (0.08 eV), more often too high than too low, which misses our mark of 20%. Between cases that share an adatom or a substrate and differ by over 0.1 eV, it has the right order in 169 of 186 pairs, with a mean error of 47% of the mean difference. The measurements have errors too, and those of different laboratories sometimes differ severalfold. On the 67 that all three have, the median errors are 25% in r²SCAN+rVV10, 26% in PBEsol and 19% in RPBE.", "Against 26 measured adsorption energies of metal atoms, nearly all on metals, r²SCAN+rVV10's median error is 26% (0.53 eV; always guessing the measured median gives 15%), and it binds too strongly in 21. That misses our mark of 10%.", "A harder search from other starts, begun on another potential, was made for 24 random cases of this sort. It changed none of 31 barriers by over 0.03 eV, and 2 more had a value in only one of the searches. Rearranged structures are only met by chance, and it met one over 0.1 eV below the usual search's lowest in 1 of those cases. In one its lowest site was 1.6 eV (20%) higher.", "In 15 random cases on flat metals, two more layers with a finer k-mesh and more vacuum changed barriers by a mean of 0.01 eV (2% of their mean size) and at most 0.03 eV, and adsorption energies by a mean of 0.04 eV (1% or less of their mean size) and at most 0.14 eV. In 1 case the larger cell gave no barrier. In one more the two cells' lowest sites were unlike structures, 2.8 eV apart.", "In 11 random cases on flat metals, a wider cell changed barriers by a mean of 0.01 eV (3% of their mean size) and at most 0.07 eV, and adsorption energies by a mean of 0.04 eV (1% of their mean size) and at most 0.11 eV. In one more the two cells' lowest sites were unlike structures, 1.1 eV apart."], "meanings": "An adsorption energy is from the clean slab and the free atom, and is negative where the atom binds. A barrier for hopping is the highest saddle on the lowest route that was found from the adatom's lowest site to a copy of it, less that site's energy. A structure counts as rearranged, and not as a site, if an atom of the slab has left its place, or if the adatom lies over 2 Å below where it would touch the slab from above (by covalent radii).", "energies_eV": {"barrier for hopping, in the easiest direction": {"r²SCAN+rVV10": 0.861, "PBEsol": 1.161, "RPBE": 1.063}, "adsorption energy": {"r²SCAN+rVV10": -3.217, "PBEsol": -4.003, "RPBE": -2.908}}, "agreement_between_methods": ["The barrier for hopping spans 0.300 eV among these 3 methods, or 29% of their mean size.", "The adsorption energy spans 1.095 eV among these 3 methods, or 32% of their mean size.", "They agree on the sign of each energy that more than one of them gives."], "rates_per_second": {"about": "At 25, 100, 250 and 400 °C, for crossing one copy of that saddle from the site that its barrier counts from, by transition-state theory with no tunnelling or recrossing. Every method takes r²SCAN+rVV10's prefactors, which treat the adatom alone, on a held slab, as a quantum harmonic oscillator. The prefactors haven't been checked against measurements, and an error of 0.1 eV in a barrier changes a rate 49-fold at 25 °C and 5.6-fold at 400 °C.", "hopping, in the easiest direction": {"prefactor": "4.8e12, 4.8e12, 4.8e12, 4.8e12 (from vibrations of 3.0, 3.0 and 4.6 THz at the site, and 2.6 and 3.4 THz across the saddle)", "r²SCAN+rVV10": "1.4e-2, 1.1e1, 2.4e4, 1.7e6", "PBEsol": "1.1e-7, 1.0e-3, 3.1e1, 9.7e3", "RPBE": "5.2e-6, 2.1e-2, 2.7e2, 5.2e4", "fastest_over_slowest": "1.2e5, 1.1e4, 7.8e2, 1.8e2"}}, "routes_in_r²SCAN+rVV10": {"barrier for hopping, in the easiest direction": "Routes of this height span the whole plane. On the corrected potential one of them has 1 move, of 2.6 Å, and advances by (2.6, 0.0) Å."}, "sites_and_saddles_in_r²SCAN+rVV10": {"lowest site": {"nearest_neighbours_A": "1 Zn at 2.33, 1 Zn at 2.68, 5 Zn at 2.69", "height_over_the_clean_slab's_outermost_atom_A": 1.44, "most_displaced_atom_of_the_slab": "Zn, by 0.89 Å", "adatom's_Bader_charge_e": -0.37, "adatom's_Hirshfeld_moment_muB": 1.81, "cell's_moment_muB": 1.92, "change_in_the_work_function_eV": 0.02, "atoms_around_the_adatom_A": "Re 0.00 0.00 0.00; Zn 0.00 0.00 -2.33; Zn -1.27 2.21 -0.85; Zn 1.27 -2.20 -0.85; Zn -2.55 0.00 -0.85; Zn -1.27 -2.20 -0.86; Zn 2.55 0.00 -0.86; Zn 1.27 2.21 -0.86"}, "saddle of the hop": {"energy_over_the_lowest_site_eV": 0.861, "place": "a bridge", "nearest_neighbours_A": "2 Zn at 2.52, 2 Zn at 2.61", "height_over_the_clean_slab's_outermost_atom_A": 1.89, "most_displaced_atom_of_the_slab": "Zn, by 0.58 Å", "adatom's_Bader_charge_e": -0.21, "adatom's_Hirshfeld_moment_muB": 3.39, "cell's_moment_muB": 3.06, "change_in_the_work_function_eV": 0.1, "adatom's_rough_share_of_the_motion_along_the_path": 0.56, "atoms_around_the_adatom_A": "Re 0.00 0.00 0.00; Zn -1.38 0.02 -2.11; Zn 1.38 0.02 -2.10; Zn 0.00 2.26 -1.31; Zn 0.00 -2.24 -1.34; Zn -2.60 -2.26 -1.90; Zn 2.60 -2.26 -1.90; Zn -2.60 2.27 -1.89; Zn 2.61 2.27 -1.89"}}, "clean_surface": {"work_function_eV": {"r²SCAN+rVV10": 3.97, "PBEsol": 3.94, "RPBE": 3.68}, "top_layer's_d_band_centre_from_the_Fermi_level_eV": {"r²SCAN+rVV10": {"Zn": -7.55}}}, "free_atom": {"moment_muB": {"r²SCAN+rVV10": 5.0, "PBEsol": 5.0, "RPBE": 5.0}}, "notes_on_the_results": {"doubts": ["The methods give the adatom unlike spins at its lowest site, with 1.8 μB in r²SCAN+rVV10, 0.0 μB in PBEsol and 0.5 μB in RPBE."]}, "run_times": ["r²SCAN+rVV10 relaxation of a bulk metal in the DFT code (2 atoms): 10 s on 8 vCPUs (AMD EPYC).", "r²SCAN+rVV10 relaxation of a clean slab (64 atoms): 138 s on 16 vCPUs (AMD EPYC).", "search for sites and paths on the learned potential PET-MAD-S v1.6.0 (65 atoms): 198 s on 8 vCPUs (Intel Xeon).", "r²SCAN+rVV10 single points that steer the search in the DFT code, 8 runs (65 atoms): 13 to 16 s each on one H100.", "search for sites and paths on the learned potential PET-OMAD-S v1.0.0, corrected to the DFT points so far, 3 runs (65 atoms): 61 to 146 s each on 8 vCPUs (AMD EPYC, Intel Xeon).", "r²SCAN+rVV10 points that settle a minimum, and its search for lower states, in the DFT code (65 atoms): 30 s on one H100.", "r²SCAN+rVV10 points that settle a saddle, and its search for lower states, in the DFT code (65 atoms): 34 s on one H100.", "r²SCAN+rVV10 single point of a clean slab, with the search for lower states, in the DFT code (64 atoms): 156 s on 16 vCPUs (AMD EPYC).", "r²SCAN+rVV10 states of a free atom in the DFT code (1 atoms): 34 s on 8 vCPUs (AMD EPYC).", "r²SCAN+rVV10 single points for the adatom's vibrations in the DFT code, 2 runs (65 atoms): 27 to 31 s each on one H100.", "PBEsol relaxation of a bulk metal in the DFT code (2 atoms): 8 s on 8 vCPUs (AMD EPYC).", "PBEsol relaxation of a clean slab, 2 runs (64 atoms): 14 to 156 s each on 16 vCPUs (AMD EPYC).", "PBEsol single point of a clean slab, with the search for lower states, in the DFT code (64 atoms): 84 s on 16 vCPUs (AMD EPYC).", "PBEsol states of a free atom in the DFT code (1 atoms): 11 s on 8 vCPUs (AMD EPYC).", "PBEsol points that settle a minimum, and its search for lower states, in the DFT code (65 atoms): 30 s on one H100.", "PBEsol points that settle a saddle, and its search for lower states, in the DFT code (65 atoms): 36 s on one H100.", "RPBE relaxation of a bulk metal in the DFT code (2 atoms): 8 s on 8 vCPUs (AMD EPYC).", "RPBE relaxation of a clean slab, 2 runs (64 atoms): 20 to 102 s each on 16 vCPUs (AMD EPYC, Intel Xeon).", "RPBE single point of a clean slab, with the search for lower states, in the DFT code (64 atoms): 134 s on 16 vCPUs (Intel Xeon).", "RPBE states of a free atom in the DFT code (1 atoms): 10 s on 8 vCPUs (AMD EPYC).", "RPBE points that settle a minimum, and its search for lower states, in the DFT code (65 atoms): 32 s on one H100.", "RPBE points that settle a saddle, and its search for lower states, in the DFT code (65 atoms): 34 s on one H100."]}